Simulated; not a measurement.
{"formula": "GaF3", "space_group": "Pm-3m", "property": "Bader charges", "method": {"name": "r²SCAN, with Bader's analysis of the density", "program": "our DFT code", "known_error": "In our tests on over 100 crystals, our DFT code's and VASP's mean charges of an element differed by 0.01 e in the median, and by about 0.3 e at most, in perchlorates, where our DFT code's match a calculation with all the electrons."}, "notes": ["A Bader charge is not an oxidation state: in a salt it's usually smaller, and in an alloy it also counts how the atoms share the space.", "Our own script averages the atoms' charges, and gives any maximum of the density on a bond between two like atoms of a non-metal or metalloid to those atoms.", "The remaining notes are on the crystal's structure and ground state.", "The gap of a halide in r²SCAN is typically 25 to 35% too narrow, by our tests."], "values": {"mean_charges_e": {"Ga": 2.27, "F": -0.76}, "mean_basin_volumes_Å3": {"Ga": 6.3, "F": 14.5}}, "structure": {"cell": {"a": 3.761}, "sites": [["Ga", "1a", 0, 0, 0], ["F", "3d", 0.5, 0, 0]], "relaxed_in": "r²SCAN", "starting_structure": "a calculated one from the Alexandria database"}, "ground_state": {"method": "r²SCAN", "program": "our DFT code", "energy_above_hull_meV_per_atom": 29, "magnetic_order": "none"}, "notes_on_the_results": {"notes": ["The basins leave out 6% of the cell, where the density is under 0.001 electrons per bohr³.", "The remaining notes are on the crystal's structure and ground state.", "The crystal lies 29 meV per atom above another structure of this formula, a measured one (COD 8100893) in space group R-3c."]}, "run_times": {"this_property": ["Our DFT code, r²SCAN single point with Bader charges (4 atoms, 686 k-points): 4 s on 4 vCPUs (Intel Xeon)."]}}